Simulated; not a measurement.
{"formula": "BaCuSnAs2", "space_group": "C2/m", "property": "Mössbauer parameters", "of": {"nucleus": "119Sn"}, "method": {"name": "r²SCAN+rVV10", "program": "dft", "known_error": "In our tests its isomer shifts missed 27 measured ones by 0.12 mm/s on average, and its splittings were typically a quarter off, and too large for tin(II)."}, "notes": ["The parameters are for atoms at rest. Velocities are for the γ ray of 23.87 keV. The splitting has the sign of eQVzz, for the excited level's tabulated quadrupole moment Q of −132 mb (Stone, IAEA, INDC(NDS)-0833, 2021).", "The isomer shift is against CaSnO₃ or SnO₂, from the density at the nucleus by a straight line that is fitted to the measured shifts of 27 sites. How well it ranks similar crystals hasn't been tested.", "Spin–orbit coupling is left out, which can move the gradients at and beside Sn. In our tests it moved some heavy elements' by next to nothing, and Bi's in Bi₂Se₃ by over half."], "values": {"sites": {"Sn": {"isomer_shift_mm_per_s": 2.38, "quadrupole_splitting_mm_per_s": 1.29, "Vzz_1e21_V_per_m2": -14.1, "asymmetry": 0.8, "Vzz_axis": "along a"}}}, "structure": {"cell": {"a": 13.235, "b": 4.136, "c": 9.493, "beta": 105.97}, "sites": [["Ba", "4i", 0.1146, 0, 0.2346], ["Cu", "4i", 0.1979, 0, 0.9068], ["Sn", "4i", 0.4264, 0, 0.3431], ["As", "4i", 0.1915, 0, 0.6249], ["As", "4i", 0.3843, 0, 0.0375]], "relaxed_in": "r²SCAN+rVV10", "starting_structure": "a calculated one from the Alexandria database"}, "ground_state": {"method": "r²SCAN+rVV10", "program": "dft", "energy_above_hull_meV_per_atom": 75, "magnetic_order": "none"}, "notes_on_the_results": {"notes": ["By Löwdin's projections, Sn's valence shell holds 1.46 s and 2.36 p electrons, of which the p orbital along the axis of Vzz holds 0.90 electrons, and the two across it 0.73 each on average. These counts move charge from anions to cations, so they compare only between sites with like neighbours, and to about 0.03 electron. In our tests an imbalance of under 0.2 electron followed the gradient poorly. In a few test crystals an s electron was worth about +3.6 mm/s of shift, and a p electron −0.4."]}, "run_times": {"this_property": ["r²SCAN+rVV10 single point with electric field gradients, 2 runs (10 atoms): 47 s (768 k-points) and 85 s (1,600 k-points) on 16 vCPUs (Intel Xeon).", "r²SCAN+rVV10 single point (10 atoms, 400 k-points): 32 s on 16 vCPUs (Intel Xeon).", "Together these used 44 vCPU-minutes."]}}